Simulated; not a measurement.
{"formula": "In7AlP8", "space_group": "F-43m", "property": "point defect", "of": {"defect": "Mg on In's site", "site": ["In", "24g", 0.0006, 0.25, 0.25]}, "method": {"name": "r²SCAN+rVV10 supercell at one k-point, searched from several starting structures in PBEsol, corrected for its size, and set against HSE06's band edges", "program": "VASP 6.6.1, with our DFT code for the band edges and the permittivity, and pydefect 0.10.1 for the correction", "known_error": "Twenty-four acceptors' levels were 0.26 eV from measured ones on average, and mostly too deep; formation energies were 0.5 eV off for Schottky and Frenkel pairs, nearly all in halides, and a like calculation of neutral oxygen vacancies was 0.8 eV off."}, "notes": ["Only the nearest neighbours are listed, so longer bonds may be left out.", "The remaining notes are on the crystal's structure and ground state.", "The gap in r²SCAN+rVV10 is typically 20 to 30% too narrow, by our tests."], "values": {"host_band_gap_eV": 1.7, "stable_charges": [0, -1], "transition_levels": [{"charges": "0/-1", "above_valence_band_eV": 0.06, "below_conduction_band_eV": 1.64, "kind": "shallow acceptor"}], "formation_energy_with_fermi_level_at_valence_band_top_eV": {"+1": 1.97, "0": 1.22, "-1": 1.28}, "formation_energy_with_fermi_level_in_mid_gap_eV": 0.43, "growth_for_these_energies": {"favours_the_defect": "most", "chemical_potentials_from_elements_at_0_K_eV": {"Mg": -1.23, "In": -0.51}, "in_equilibrium_with": ["the phases into which the crystal would decompose, in its place", "solid InAlP₂ from Alexandria", "solid Mg₃P₂ from the Materials Project", "solid MgP₄ from the Materials Project"]}}, "structure": {"cell": {"a": 11.663}, "sites": [["In", "4a", 0, 0, 0], ["In", "24g", 0.0006, 0.25, 0.25], ["Al", "4b", 0.5, 0.5, 0.5], ["P", "16e", 0.3806, 0.3806, 0.3806], ["P", "16e", 0.875, 0.875, 0.875]], "relaxed_in": "r²SCAN+rVV10", "starting_structure": "an ordered model of a disordered alloy, made by putting other elements into a structure from the Materials Project or the Crystallography Open Database and relaxing it with the learned potential PET-OMat"}, "ground_state": {"method": "r²SCAN+rVV10", "program": "our DFT code", "energy_above_hull_meV_per_atom": 9, "magnetic_order": "none"}, "notes_on_the_results": {"notes": ["Charges from +1 to −1 were calculated, in a supercell of 64 atoms whose images lie 11.7 Å apart. There, at one mean-value k-point, away from Γ, VASP relaxed eight defect structures with PBEsol, and then, with r²SCAN+rVV10, the best at each charge that the defect held. A relaxation stops, often at its first step in the second functional, once it is predicted to gain under 4 meV more in the first or 8 meV in the second, and that gain is counted. One that runs out of steps may have up to 50 meV left. The size correction (after Kumagai and Oba) uses a static permittivity of 12.0. Of two sites it is on the one that is lowest at a charge of −1, by 0.04 eV in PBEsol. Its other charges were started only there, and on another site its levels may differ.", "Aligned by the mean electrostatic potential, HSE06's valence-band top lies 0.24 eV below r²SCAN+rVV10's, and its conduction-band bottom 0.11 eV above r²SCAN+rVV10's, whose gap is 1.35 eV with the supercell's settings. Unless it is said below, a deep level stays put while those edges move, so its depth changes by that edge's shift.", "The level (0/−1) is shallow: no deeper state of its hole was found by a search that began in PBEsol, and a hydrogen-like model with a calculated band mass of 0.64 free-electron masses binds it by roughly 0.061 eV. No positive state was found to be stable in the gap (though the crossing (+1/−1) lies only 0.34 eV inside the valence band).", "At a charge of −1, it has 4 P at 2.49 to 2.53 Å, where In had 4 P at 2.53 to 2.56 Å.", "At a charge of +1 it or the atoms near it can rearrange, but the best such structure that was found misses being stable by 0.75 eV where it comes nearest: it has 4 P at 2.45 to 2.54 Å, where In had 4 P at 2.53 to 2.56 Å, and lies 0.6 Å off the site, and 2 P atoms have moved 0.9 Å off their sites.", "These energies put the crystal 9 meV per atom above its competing phases of other formulas, which is within the functional's error, so it is taken as level with them, which narrows the chemical potentials' range or fixes them.", "With the Fermi level less than 0.42 eV below the conduction-band bottom its energy is below zero, so it would form until it had pushed the Fermi level back."]}, "run_times": {"this_property": ["Our DFT code, r²SCAN single point, 2 runs (16 atoms): 6 s (3×3×3 k-mesh) and 10 s (5×5×5 k-mesh) on 4 vCPUs (AMD EPYC).", "Our DFT code, r²SCAN single point with band energies, 3 runs (16 atoms): from 11 s (3×3×3 k-mesh, bands at 2 k-points) to 17 s (4×4×4 k-mesh, bands at 4 k-points) on 4 vCPUs (AMD EPYC), summing to 42 s.", "Our DFT code, HSE06 single point (16 atoms, 4×4×4 k-mesh): 47 s on 16 vCPUs (AMD EPYC).", "Our DFT code, r²SCAN DFPT Γ-point phonons, permittivity and Born charges with their ground state (16 atoms, 4×4×4 k-mesh, 4×4×4 k-mesh for the density and further k-points of its own for the field's response): 74 s on 16 vCPUs (AMD EPYC).", "pydefect, finite-size charge corrections, 7 runs: 2 to 3 s each on 4 vCPUs, summing to 15 s.", "Its runs, timed or not, include those on the perfect crystal, and any on an element, but not those behind its hull of competing phases."]}}